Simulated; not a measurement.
{"formula": "C6H3Li2N3O7", "space_group": "P2_1", "property": "phonon spectrum", "method": {"name": "harmonic phonons by finite displacements in r²SCAN+rVV10", "program": "The DFT code for the forces and phonopy 4.13 for the interpolation, with our own scripts for the force constants and sums", "known_error": "In our tests of r²SCAN on insulators without moments, the highest optical frequency at Γ, without any longitudinal shift, was typically 1.3% from the measured one (91 crystals) and the entropy at 298 K 1.2% (62), with nine in ten within about 6 and 4%, but one soft polar mode was 30% too low."}, "notes": ["The force constants are from frozen waves at 8 distinct wavevectors, on a superlattice that is at least 9 Å across.", "The LO–TO splitting is from Born charges and ε∞ found by perturbation theory with r²SCAN.", "The sums over the modes are given whether or not the crystal survives to each temperature, and leave out anharmonicity and thermal expansion.", "An instability between the calculated wavevectors could be missed, as could a weak one to a uniform strain.", "The Debye temperature is that of a Debye spectrum with the same mean frequency, and can lie far from the usual one, which rests on the sound waves.", "Wavevectors q are in the reciprocal axes of the conventional cell.", "The remaining notes are on the crystal's structure and ground state.", "The gap in r²SCAN+rVV10 is typically 20 to 30% too narrow, by our tests."], "caution": "Some of these results are doubtful; see the notes after them.", "values": {"has_imaginary_modes": null, "highest_frequency_cm-1": 3197, "optical_frequencies_at_gamma_cm-1": [34, 47, 57, 64, 77, 88, 96, 99, 101, 106, 106, 113, 120, 122, 132, 133, 143, 148, 152, 153, 157, 164, 165, 180, 180, 211, 217, 243, 243, 306, 311, 343, 345, 355, 358, 369, 372, 380, 387, 391, 392, 397, 411, 424, 426, 429, 448, 448, 453, 465, 469, 487, 517, 520, 532, 624, 628, 638, 649, 687, 691, 726, 727, 728, 729, 769, 769, 772, 772, 818, 820, 840, 846, 859, 859, 890, 892, 916, 916, 1019, 1019, 1085, 1091, 1092, 1102, 1102, 1118, 1127, 1164, 1210, 1210, 1234, 1234, 1263, 1268, 1287, 1287, 1383, 1384, 1391, 1392, 1409, 1409, 1444, 1454, 1459, 1465, 1470, 1523, 1579, 1579, 1585, 1585, 1641, 1642, 1753, 1754, 1759, 1760, 3168, 3168, 3197, 3197], "frequencies_at_zone_boundary_cm-1": {"q = (0, 1/2, 0)": [14, 14, 25, 25, 49, 49, 76, 76, 96, 96, 103, 103, 108, 108, 116, 116, 123, 123, 134, 134, 149, 149, 157, 157, 164, 164, 180, 180, 215, 215, 243, 243, 308, 308, 345, 345, 363, 363, 376, 376, 385, 385, 397, 397, 406, 406, 427, 427, 448, 448, 458, 458, 470, 470, 514, 514, 529, 529, 626, 626, 649, 649, 690, 690, 726, 726, 729, 729, 769, 769, 772, 772, 820, 820, 846, 846, 859, 859, 891, 891, 916, 916, 1019, 1019, 1091, 1091, 1102, 1102, 1117, 1117, 1163, 1163, 1210, 1210, 1234, 1234, 1267, 1267, 1287, 1287, 1384, 1384, 1392, 1392, 1409, 1409, 1454, 1454, 1464, 1464, 1528, 1528, 1579, 1579, 1585, 1585, 1642, 1642, 1754, 1754, 1760, 1760, 3168, 3168, 3197, 3197], "q = (1/2, 0, 1/2)": [38, 41, 49, 64, 67, 72, 77, 86, 88, 97, 100, 105, 115, 117, 117, 122, 126, 131, 134, 140, 150, 156, 157, 160, 166, 171, 183, 186, 204, 208, 233, 235, 304, 310, 339, 348, 351, 362, 364, 366, 378, 387, 394, 395, 406, 407, 412, 425, 426, 437, 443, 447, 470, 471, 483, 494, 512, 517, 624, 628, 636, 637, 687, 689, 724, 724, 732, 733, 771, 772, 774, 774, 818, 818, 842, 845, 857, 857, 891, 892, 912, 912, 1018, 1019, 1070, 1084, 1093, 1093, 1104, 1104, 1125, 1127, 1209, 1211, 1238, 1238, 1262, 1266, 1286, 1286, 1393, 1393, 1408, 1413, 1420, 1430, 1445, 1448, 1457, 1467, 1468, 1476, 1580, 1580, 1586, 1587, 1645, 1650, 1739, 1745, 1767, 1771, 3168, 3168, 3197, 3197], "q = (0, 0, 1/2)": [42, 51, 55, 64, 69, 75, 76, 82, 84, 85, 89, 92, 101, 107, 114, 122, 130, 131, 139, 142, 143, 153, 155, 159, 171, 171, 182, 185, 195, 199, 241, 241, 310, 320, 348, 355, 359, 360, 365, 369, 374, 380, 384, 394, 403, 412, 420, 425, 436, 444, 446, 451, 469, 471, 486, 502, 515, 523, 621, 625, 636, 637, 685, 688, 728, 728, 731, 731, 772, 772, 774, 774, 817, 818, 856, 857, 858, 859, 888, 889, 912, 913, 1019, 1019, 1085, 1091, 1099, 1102, 1103, 1114, 1126, 1132, 1207, 1210, 1237, 1237, 1259, 1261, 1288, 1288, 1383, 1383, 1395, 1396, 1412, 1416, 1441, 1452, 1459, 1463, 1482, 1509, 1582, 1583, 1587, 1587, 1637, 1649, 1743, 1752, 1757, 1760, 3168, 3168, 3196, 3197], "q = (1/2, 0, 0)": [42, 64, 66, 73, 73, 81, 83, 93, 95, 97, 98, 105, 105, 114, 117, 121, 135, 136, 138, 142, 148, 149, 154, 163, 165, 169, 187, 189, 195, 195, 239, 240, 312, 317, 342, 342, 351, 352, 365, 375, 384, 387, 393, 400, 402, 411, 425, 427, 431, 435, 450, 451, 467, 475, 488, 497, 508, 514, 621, 625, 635, 636, 685, 688, 724, 725, 727, 729, 768, 768, 773, 773, 818, 818, 853, 853, 858, 858, 888, 889, 915, 915, 1018, 1018, 1074, 1079, 1095, 1099, 1104, 1104, 1126, 1128, 1208, 1209, 1238, 1238, 1256, 1258, 1285, 1285, 1392, 1392, 1409, 1411, 1416, 1430, 1452, 1454, 1461, 1463, 1463, 1481, 1583, 1583, 1587, 1587, 1644, 1651, 1738, 1744, 1771, 1773, 3168, 3168, 3197, 3197], "q = (1/2, 1/2, 1/2)": [44, 44, 54, 54, 69, 69, 88, 88, 100, 100, 107, 107, 110, 110, 114, 114, 129, 129, 134, 134, 153, 153, 157, 157, 170, 170, 184, 184, 206, 206, 234, 234, 306, 306, 342, 342, 356, 356, 372, 372, 381, 381, 397, 397, 407, 407, 414, 414, 433, 433, 445, 445, 470, 470, 488, 488, 515, 515, 626, 626, 636, 636, 688, 688, 724, 724, 733, 733, 771, 771, 774, 774, 818, 818, 844, 844, 857, 857, 891, 891, 912, 912, 1019, 1019, 1077, 1077, 1092, 1092, 1104, 1104, 1126, 1126, 1210, 1210, 1238, 1238, 1264, 1264, 1286, 1286, 1393, 1393, 1410, 1410, 1426, 1426, 1447, 1447, 1460, 1460, 1474, 1474, 1580, 1580, 1586, 1586, 1648, 1648, 1742, 1742, 1769, 1769, 3168, 3168, 3197, 3197], "q = (0, 1/2, 1/2)": [52, 52, 57, 57, 74, 74, 81, 81, 83, 83, 96, 96, 103, 103, 115, 115, 129, 129, 138, 138, 152, 152, 156, 156, 168, 168, 184, 184, 196, 196, 241, 241, 313, 313, 352, 352, 360, 360, 370, 370, 380, 380, 387, 387, 407, 407, 420, 420, 441, 441, 448, 448, 471, 471, 495, 495, 519, 519, 623, 623, 637, 637, 687, 687, 728, 728, 731, 731, 772, 772, 774, 774, 818, 818, 857, 857, 858, 858, 888, 888, 913, 913, 1019, 1019, 1089, 1089, 1102, 1102, 1108, 1108, 1128, 1128, 1208, 1208, 1237, 1237, 1260, 1260, 1288, 1288, 1383, 1383, 1396, 1396, 1414, 1414, 1446, 1446, 1460, 1460, 1497, 1497, 1583, 1583, 1587, 1587, 1644, 1644, 1746, 1746, 1759, 1759, 3168, 3168, 3197, 3197], "q = (1/2, 1/2, 0)": [63, 63, 69, 69, 77, 77, 88, 88, 96, 96, 101, 101, 112, 112, 116, 116, 135, 135, 140, 140, 148, 148, 159, 159, 166, 166, 189, 189, 193, 193, 239, 239, 314, 314, 341, 341, 353, 353, 373, 373, 383, 383, 400, 400, 406, 406, 424, 424, 434, 434, 450, 450, 472, 472, 491, 491, 512, 512, 623, 623, 636, 636, 686, 686, 724, 724, 728, 728, 768, 768, 773, 773, 818, 818, 853, 853, 858, 858, 888, 888, 915, 915, 1018, 1018, 1077, 1077, 1097, 1097, 1104, 1104, 1127, 1127, 1208, 1208, 1238, 1238, 1257, 1257, 1285, 1285, 1392, 1392, 1409, 1409, 1422, 1422, 1455, 1455, 1461, 1461, 1473, 1473, 1583, 1583, 1587, 1587, 1648, 1648, 1741, 1741, 1772, 1772, 3168, 3168, 3197, 3197]}, "dispersion_cm-1": {"(ζ, 0, 0)": {"ζ = 0": [0, 0, 0, 34, 47, 57, 64, 77, 88, 99, 100, 101, 106, 107, 113, 120, 122, "…", 1760, 3168, 3168, 3196, 3197], "ζ = 1/4*": [18, 47, 52, 53, 61, 74, 79, 86, 90, 97, 98, 108, 109, 112, 113, "…", 1750, 1766, 1768, 3168, 3168, 3197, 3197], "ζ = 1/2": [42, 64, 66, 73, 73, 81, 83, 93, 95, 97, 98, 105, 105, 114, 117, 121, "…", 1771, 1773, 3168, 3168, 3197, 3197]}, "(0, ζ, 0)": {"ζ = 0": [0, 0, 0, 34, 48, 58, 64, 77, 88, 96, 99, 101, 106, 107, 113, 120, 122, "…", 1754, 1759, 1760, 3168, 3168, 3197, 3197], "ζ = 1/4*": [7, 12, 16, 35, 40, 60, 64, 85, 88, 97, 100, 102, 107, 108, 112, "…", 1754, 1759, 1760, 3168, 3168, 3197, 3197], "ζ = 1/2": [14, 14, 25, 25, 49, 49, 76, 76, 96, 96, 103, 103, 108, 108, 116, 116, 123, 123, 134, 134, 149, 149, 157, 157, 164, 164, 180, 180, 215, 215, "…", 1642, 1642, 1754, 1754, 1760, 1760, 3168, 3168, 3197, 3197]}, "(0, 0, ζ)": {"ζ = 0": [0, 0, 0, 34, 47, 57, 64, 77, 88, 99, 99, 101, 106, 106, 113, 120, 122, "…", 1754, 1759, 1760, 3168, 3168, 3196, 3196], "ζ = 1/4*": [23, 35, 45, 53, 59, 65, 73, 83, 86, 90, 93, 97, 101, 106, 115, "…", 1753, 1758, 1760, 3168, 3168, 3196, 3196], "ζ = 1/2": [42, 51, 55, 64, 69, 75, 76, 82, 84, 85, 89, 92, 101, 107, 114, "…", 1757, 1760, 3168, 3168, 3196, 3196]}}, "density_of_states": {"bin_width_cm-1": 200, "percent_of_modes": [23, 12, 11, 11, 8, 8, 8, 11, 5, 0, 0, 0, 0, 0, 0, 3]}, "mean_frequency_cm-1": 800, "mean_frequency_by_element_cm-1": {"Li": 387, "C": 910, "O": 500, "N": 799, "H": 1555}, "debye_temperature_of_the_mean_frequency_K": 1535, "widest_gap_cm-1": 1395, "branch_groups": [{"branches": 30, "range_cm-1": [0, 219], "kinetic_energy_percent": {"O": 65, "C": 17, "N": 13}}, {"branches": 2, "range_cm-1": [233, 245], "kinetic_energy_percent": {"C": 58, "O": 25}}, {"branches": 2, "range_cm-1": [304, 320], "kinetic_energy_percent": {"O": 52, "C": 24, "N": 15}}, {"branches": 24, "range_cm-1": [335, 537], "kinetic_energy_percent": {"Li": 45, "O": 24, "C": 19}}, {"branches": 2, "range_cm-1": [621, 628], "kinetic_energy_percent": {"O": 39, "C": 29, "N": 27}}, {"branches": 2, "range_cm-1": [635, 651], "kinetic_energy_percent": {"C": 35, "O": 33, "N": 20, "H": 10}}, {"branches": 2, "range_cm-1": [685, 691], "kinetic_energy_percent": {"N": 50, "C": 23, "O": 22}}, {"branches": 4, "range_cm-1": [724, 733], "kinetic_energy_percent": {"O": 50, "C": 30, "N": 15}}, {"branches": 4, "range_cm-1": [768, 776], "kinetic_energy_percent": {"O": 52, "C": 41}}, {"branches": 2, "range_cm-1": [817, 820], "kinetic_energy_percent": {"N": 76, "O": 23}}, {"branches": 4, "range_cm-1": [840, 859], "kinetic_energy_percent": {"C": 69, "O": 17}}, {"branches": 2, "range_cm-1": [888, 894], "kinetic_energy_percent": {"O": 44, "C": 43}}, {"branches": 2, "range_cm-1": [912, 916], "kinetic_energy_percent": {"H": 76, "C": 23}}, {"branches": 2, "range_cm-1": [1018, 1019], "kinetic_energy_percent": {"H": 66, "C": 33}}, {"branches": 6, "range_cm-1": [1070, 1118], "kinetic_energy_percent": {"O": 51, "C": 25, "H": 17}}, {"branches": 2, "range_cm-1": [1125, 1167], "kinetic_energy_percent": {"C": 45, "N": 36, "H": 12}}, {"branches": 2, "range_cm-1": [1207, 1211], "kinetic_energy_percent": {"C": 47, "H": 35, "N": 11}}, {"branches": 2, "range_cm-1": [1234, 1239], "kinetic_energy_percent": {"H": 90}}, {"branches": 2, "range_cm-1": [1256, 1270], "kinetic_energy_percent": {"C": 48, "H": 43}}, {"branches": 2, "range_cm-1": [1285, 1288], "kinetic_energy_percent": {"C": 59, "N": 35}}, {"branches": 6, "range_cm-1": [1383, 1430], "kinetic_energy_percent": {"C": 37, "N": 28, "O": 22, "H": 13}}, {"branches": 6, "range_cm-1": [1441, 1532], "kinetic_energy_percent": {"C": 31, "N": 31, "O": 20, "H": 18}}, {"branches": 4, "range_cm-1": [1579, 1587], "kinetic_energy_percent": {"C": 65, "N": 26}}, {"branches": 2, "range_cm-1": [1637, 1661], "kinetic_energy_percent": {"H": 53, "C": 27, "O": 19}}, {"branches": 4, "range_cm-1": [1738, 1773], "kinetic_energy_percent": {"C": 53, "H": 27, "O": 20}}, {"branches": 2, "range_cm-1": [3168, 3168], "kinetic_energy_percent": {"H": 92}}, {"branches": 2, "range_cm-1": [3196, 3197], "kinetic_energy_percent": {"H": 91}}], "zero_point_energy_meV_per_atom": 148.8, "vibrational_free_energy_meV_per_atom": {"50 K": 149, "100 K": 147, "200 K": 140, "298 K": 129, "600 K": 69, "1000 K": -52}, "vibrational_entropy_J_per_K_mol_atoms": {"50 K": 1.5, "100 K": 4.2, "200 K": 9.1, "298 K": 13.4, "600 K": 24.0, "1000 K": 34.2}, "isochoric_heat_capacity_J_per_K_mol_atoms": {"50 K": 2.7, "100 K": 5.3, "200 K": 9.2, "298 K": 12.1, "600 K": 18.1, "1000 K": 21.5}, "isochoric_specific_heat_at_298_K_J_per_g_K": 1.05, "mean_on_site_force_constant_N_per_m": {"Li": 65, "C": 815, "O": 434, "N": 744, "H": 191}, "rms_displacement_along_one_axis_at_298_K_Å": null, "rms_displacement_along_one_axis_at_0_K_Å": null, "rms_displacement_by_axis_at_298_K_Å": null}, "structure": {"cell": {"a": 4.637, "b": 15.447, "c": 5.984, "beta": 96.22}, "sites": [["Li", "2a", 0.1692, 0, 0.3032], ["Li", "2a", 0.2663, 0.9301, 0.8617], ["C", "2a", -0.0008, 0.261, 0.0615], ["C", "2a", 0.1037, 0.1764, 0.1024], ["C", "2a", 0.0597, 0.3234, 0.8754], ["C", "2a", 0.1444, 0.6689, 0.5857], ["C", "2a", 0.2541, 0.7518, 0.6304], ["C", "2a", 0.2954, 0.1227, 0.9631], ["O", "2a", 0.0812, 0.8911, 0.1407], ["O", "2a", -0.0097, 0.4705, 0.4049], ["O", "2a", 0.3112, 0.0446, 1.0066], ["O", "2a", 0.2507, 0.3038, 0.744], ["O", "2a", 0.4282, 0.1602, 0.8147], ["O", "2a", 0.3659, 0.4154, 0.2729], ["O", "2a", 0.4146, 0.491, 0.5815], ["N", "2a", -0.0278, 0.6321, 0.7203], ["N", "2a", 0.1824, 0.7961, 0.8049], ["N", "2a", 0.2616, 0.4588, 0.4197], ["H", "2a", 0.2006, 0.6321, 0.4426], ["H", "2a", 0.3428, 0.2367, 0.7814], ["H", "2a", 0.4002, 0.7832, 0.5257]], "relaxed_in": "r²SCAN+rVV10", "starting_structure": "a measured one from the Crystallography Open Database"}, "ground_state": {"method": "r²SCAN+rVV10", "program": "dft", "energy_above_hull_meV_per_atom": 351, "magnetic_order": "none"}, "notes_on_the_results": {"notes": ["No mode is imaginary at the wavevectors that were calculated. Between them the interpolation dips to 11i cm⁻¹ in a few modes, which is probably its own error. Calculated directly at q = (1/8, 0, 1/8), where it gave 11i, the lowest mode is 14 cm⁻¹.", "The mode of 14 cm⁻¹ at q = (0, 1/2, 0) is within the calculation's noise of zero, and so might be imaginary.", "The optical frequencies at Γ are without the shift of the longitudinal modes, which takes none above the highest.", "The zone's boundary is listed only where a wave doubles the cell. The softest mode there has 51% of its kinetic energy on O, 24% on C and 17% on N.", "The displacements are unsettled and may be far off, and the sums at 50 to 200 K are less sure than the rest, since they rest on the longest waves, which the interpolation makes too soft.", "The dispersion's lines are in the reciprocal axes of the conventional cell, and run from Γ up to the wave that doubles the primitive cell. A point with * is interpolated, which is least sure for the lowest branches, and can make a real mode imaginary. At ζ = 0 the longitudinal modes have their shift for that direction. On a superlattice under 10 Å across, a low mode with * can be off by half or more, as one was in our test of HfVGe. Here the interpolation may well make the lowest modes too soft. Only the lowest and the highest modes are listed, and … stands for the rest.", "The remaining notes are on the crystal's structure and ground state.", "Its volume ends 5% smaller than in the measured structure from which it began."]}, "run_times": {"this_property": ["r²SCAN+rVV10 single point, 632 runs: from 6 s (42 atoms, 48 k-points) to 4.7 min (336 atoms, 6 k-points) on 16 vCPUs, summing to 8.0 h.", "r²SCAN DFPT permittivity and Born charges with their ground state (42 atoms, 20 k-points, further k-points of its own for the field's response): 18 s on 16 vCPUs (Intel Xeon).", "phonopy, phonon spectrum and thermal properties from given force constants (42 atoms): 39 s on 4 vCPUs (Intel Xeon).", "phonopy, phonon density of states from given force constants (42 atoms): 6 s on 4 vCPUs (AMD EPYC).", "phonopy, phonon dispersion from given force constants (42 atoms): 3 s on 4 vCPUs (AMD EPYC).", "Together these used 128 vCPU-hours."]}}